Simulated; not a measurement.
{"title": "Cl• breaking the last Ge–Ge back bond of (*Ge)GeCl₃, on Ge(100)-(2×1), with one H on each dimer atom (after 2 HCl)", "sort": "a radical's attack on the last back bond", "process": "chemical etching, by neutral molecules or atoms in a vacuum, with no ions, light or solvent", "equation": "(*Ge)GeCl₃ + Cl(g) → *Ge• + GeCl₄(g)", "notation": "A star marks an atom that is bound to the rest of the solid, a dot a dangling bond, and (g) one molecule or atom in the gas.", "surface": "Ge(100)-(2×1), with one H on each dimer atom. On the reacting Ge atom, Cl took the place of H. The surface had already been through (*Ge)₂(*GeH)GeCl + HCl(g) → (*Ge)₂GeCl₂ + *GeH₂. Then came (*Ge)₂GeCl₂ + HCl(g) → (*Ge)GeCl₃ + *GeH. Each earlier step gave the lowest such product that a search found, whatever its barrier.", "molecules": ["Cl, chlorine atom"], "series": [{"series": "A radical breaks one of a surface atom's bonds (the etchant: Cl; the atom's end groups: Cl₃; the atom's bonds to the solid: 1; the atom that the radical attacks: the reacting one; the earlier steps: 2 × HCl; the kind of bond: one to the solid)", "what_changes": "the surface and its site", "here": "Ge(100)-(2×1), with one H on each dimer atom; site 1; (*Ge)GeCl₃; bond to *Ge (a back bond)"}, {"series": "A radical breaks one of a surface atom's bonds (the etchant: Cl; the surface: Ge(100)-(2×1), with one H on each dimer atom; the site: 1; the atom's end groups at first: Cl; the atom that the radical attacks: the reacting one; the kind of bond: one to the solid; the earlier steps' gas: HCl)", "what_changes": "the number of earlier steps on that atom, and where an atom has unlike bonds the one that breaks", "here": "2, (*Ge)GeCl₃, bond to *Ge (a back bond)"}, {"series": "A radical breaks one of a surface atom's bonds (the etchant: X; the surface: Ge(100)-(2×1), with one H on each dimer atom; the site: 1; the bond: to *Ge (a back bond); the atom's end groups: X₃; the atom's bonds to the solid: 1; the atom that the radical attacks: the reacting one; the earlier steps: 2 × HX)", "what_changes": "the halogen X", "here": "Cl"}], "method": {"slab": "The slab was cut from the bulk crystal, with 7 atomic layers and an H-capped back. The lowest 2 layers and their H are held. For this record DFT relaxed all but the 32 held atoms of the slab's 84 (Ge₅₆H₂₅Cl₃), in a periodic cell of 11.31 by 11.31 Å at 90° (1.28 nm²) that is 27.5 Å high.", "dft": "Plane-wave PAW DFT, with a cutoff of 510 eV (around which the plane waves fade out), a 2×2 mesh of k-points shifted from Γ by 0.5 and 0.5 of a step, Gaussian smearing of 0.01 eV and a dipole correction. Each gas is one molecule in a box, at the same cutoff. Structures were converged on r²SCAN+rVV10's own forces, to 0.03 eV/Å unless a doubt says otherwise, by our optimiser, in which a learned potential only chooses the next point. Each energy is then a single point with a search for lower electronic states, magnetic ones included. The values in HSE06-D3(BJ), rev-vdW-DF2 and RPBE are such single points on r²SCAN+rVV10's structures, and not those methods' own minima or saddles. RPBE has no dispersion term, so can put a state that dispersion binds, as it does a large adsorbed molecule, far too high.", "search": "Paths were searched with the potential PET-MAD (PET-MAD-S 1.6, learned from r²SCAN without spin), with D3(BJ) added. From 1 choice of reacting atoms it relaxed 109 poses with the bonds half made, tried to climb from 4 of them to saddles, and drove the bonds from 26 other starts, and found 3 paths, repeats included. The lowest paths, if any, were then tried in DFT. Each saddle has a negative curvature in DFT, and was followed down on both sides. A lower path, or another reaction altogether, may exist. Any barrier between the gas and the path's start wasn't searched for in DFT. Beside those counts, a second search from 21 new starts, with another learned potential, offered DFT one further path. Paths that begin after some other reaction were refused. That was so for 2 of the first search's tries, so another reaction may come first. The lowest product was also sought by a second search, from new starts. The searches for paths gave DFT none of this step. In a further try DFT led the etchant to the bond along 5 open lines, which PET-MAD had helped to choose. On a line, one of the etchant's atoms was held near points 0.2 Å apart while the rest relaxed roughly, and was then let go. Saddles were sought freely from the humps of any line that ended as asked. Of 5 starts, 4 gave the step's new bonds with no other change, and 1 took the etchant to another atom or bond. The path that is given came from that try.", "clusters": "A value “on a cluster” is the slab's in HSE06-D3(BJ), plus the named method's less HSE06-D3(BJ)'s on H9Cl4Ge5, which is cut from each structure around the reacting atoms, with H on its 8 cut bonds. A gas is its own cluster. Those runs are the DFT code's, all-electron and scalar-relativistic, with the functionals in x2c-TZVPPall with added diffuse functions, and with no counterpoise correction. Whatever the cluster leaves out, such as most of a molecule's binding by dispersion, stays the hybrid's.", "zero_point_terms": "They are harmonic, from the vibrations of 11 atoms at and around the reacting bonds, with all the others held.", "warnings": "The optimiser's points go through the program's interface for dynamics, which can warn of a trajectory's energy whenever the search jumps to an unrelated structure. A real change of electronic state at a given structure shows against its single point, and is then listed as a doubt."}, "known_errors": ["For five abstractions of H from silanes and germane by H or Br atoms in the gas, whose measured activation energies are 0.03 to 0.22 eV, r²SCAN+rVV10 and HSE06-D3(BJ) gave no barrier, and CCSD(T) on r²SCAN+rVV10's paths was 67% too low, so all missed our mark. The highest step of one atom's removal didn't predict the measured activation energies of eight whole etches of Si and SiO₂, and missed our mark. Three of those, all by halogens or their atoms, had a stage for which no path to a stable product was found, and the other five were off by 0.8 eV on average (about 80%).", "In a random 44 steps with a whole barrier, a harder search from another seed moved that by a mean 0.04 eV (3%), and lowered no highest saddle by over 0.05 eV, but in two it found only a barrier 0.3 or 0.5 eV (5 or 48%) higher. Of eight with a partial or stray path, it lowered one by 1.05 eV (75% of those barriers' mean). Of 11 with no barrier, it gave a saddle in one. ", "Energies are electronic ones, extrapolated to no smearing, with no zero-point, thermal or entropy terms and no spin–orbit coupling. They hold for this slab and coverage, and the slab's size wasn't varied for this case.", "A surface that earlier steps prepared may not be in its lowest form. ", "The earlier steps leave the group in a pit, where its neighbours' new atoms can press on it, and its leaving relieves that strain. ", "A radical's barrier depends on the side from which it comes, and even a harder search can miss the best side. "], "doubts": ["Semilocal DFT spreads an unpaired electron too widely, which usually lowers a radical's barriers, and can remove them.", "Spin–orbit coupling is left out. It lowers a free halogen atom more than a bound one, so energies from the gas are too low, slightly for Cl and most for I.", "Some of these results are doubtful; see the notes after them."], "reacting_bonds": {"mechanism_searched": "The radical binds to the reacting Ge atom, and the bond parts. An attack on the bond's other atom is another step.", "site_and_mechanism": "directly", "bonds_to_form": ["Ge49–Cl85"], "bonds_to_break": ["Ge49–Ge41"]}, "outcome": "Two saddles were found on the path. The step's largest rise is from the path's end to the products apart. A free etchant may well be drawn to another atom first.", "values": [{"quantity": "barrier", "definition": "The energy of saddle 2 less that of intermediate 1. It's the path's largest rise from a minimum to a later saddle. Each method takes its own largest such value, among the sound states that it calculated, so in RPBE it's from the path's start to saddle 1. Another of the path's saddles or minima, which is less sure or has reacted further, would give 0.40 eV in HSE06-D3(BJ).", "eV": {"r²SCAN+rVV10": 0.31, "HSE06-D3(BJ)": 0.31, "rev-vdW-DF2": 0.33, "RPBE": 0.2, "ωB97M-V on a cluster": null}, "agreement": "The slab's 3 methods with dispersion span 0.02 eV, or 6% of r²SCAN+rVV10's value.", "zero_point_term_to_add_eV": {"r²SCAN+rVV10": -0.01}}, {"quantity": "saddle's energy from the gas", "definition": "The energy of saddle 1 less that of the reactants apart. It's negative where the saddle lies below the gas's level.", "eV": {"r²SCAN+rVV10": -0.15, "HSE06-D3(BJ)": 0.13, "rev-vdW-DF2": -0.38, "RPBE": 0.0, "ωB97M-V on a cluster": null}, "agreement": "The slab's 3 methods with dispersion disagree on the sign, and span 0.51 eV, or 340% of r²SCAN+rVV10's value.", "zero_point_term_to_add_eV": {"r²SCAN+rVV10": 0.01}}, {"quantity": "reverse barrier", "definition": "The energy of saddle 1 less that of the path's end. It's the largest such rise on the way back from the path's end.", "eV": {"r²SCAN+rVV10": 1.68, "HSE06-D3(BJ)": 1.86, "rev-vdW-DF2": 1.61, "RPBE": 2.15, "ωB97M-V on a cluster": null}, "agreement": "The slab's 3 methods with dispersion span 0.25 eV, or 15% of r²SCAN+rVV10's value.", "zero_point_term_to_add_eV": {"r²SCAN+rVV10": -0.02}}, {"quantity": "largest rise", "definition": "Each method's own largest rise from one state to a later one, between the reactants and the products, among the states that it calculated. In r²SCAN+rVV10 it's from the path's end to the products apart.", "eV": {"r²SCAN+rVV10": 0.4, "HSE06-D3(BJ)": 0.58, "rev-vdW-DF2": 0.38, "RPBE": 0.2, "ωB97M-V on a cluster": null}, "agreement": "The slab's 3 methods with dispersion span 0.20 eV, or 50% of r²SCAN+rVV10's value.", "zero_point_term_to_add_eV": {"r²SCAN+rVV10": -0.01}}, {"quantity": "adsorption energy", "definition": "The energy of the path's start less that of the reactants apart. It's negative where the gas binds, before it reacts. Only places near the reacting sites were searched.", "eV": {"r²SCAN+rVV10": -0.34, "HSE06-D3(BJ)": -0.27, "rev-vdW-DF2": -0.45, "RPBE": -0.21, "ωB97M-V on a cluster": -0.19}, "agreement": "The slab's 3 methods with dispersion agree on the sign, and span 0.18 eV, or 53% of r²SCAN+rVV10's value. RPBE, without dispersion, has the same sign as r²SCAN+rVV10.", "zero_point_term_to_add_eV": {"r²SCAN+rVV10": 0.01}}, {"quantity": "reaction energy", "definition": "The energy of the products apart less that of the reactants apart. It's negative where the step releases energy. The surface after was relaxed from this path's end, and may not be in its lowest form.", "eV": {"r²SCAN+rVV10": -1.43, "HSE06-D3(BJ)": -1.14, "rev-vdW-DF2": -1.61, "RPBE": -2.5, "ωB97M-V on a cluster": null}, "agreement": "The slab's 3 methods with dispersion agree on the sign, and span 0.47 eV, or 33% of r²SCAN+rVV10's value. RPBE, without dispersion, has the same sign as r²SCAN+rVV10.", "zero_point_term_to_add_eV": {"r²SCAN+rVV10": 0.01}}, {"quantity": "reaction energy before anything leaves", "definition": "The energy of the path's end less that of the reactants apart.", "eV": {"r²SCAN+rVV10": -1.83, "HSE06-D3(BJ)": -1.72, "rev-vdW-DF2": -2.0, "RPBE": -2.15, "ωB97M-V on a cluster": null}, "agreement": "The slab's 3 methods with dispersion agree on the sign, and span 0.28 eV, or 15% of r²SCAN+rVV10's value. RPBE, without dispersion, has the same sign as r²SCAN+rVV10.", "zero_point_term_to_add_eV": {"r²SCAN+rVV10": 0.03}}, {"quantity": "desorption energy of what leaves", "definition": "The energy of the products apart less that of the path's end. It includes the surface's relaxation afterwards, and no barrier to it was searched for.", "eV": {"r²SCAN+rVV10": 0.4, "HSE06-D3(BJ)": 0.58, "rev-vdW-DF2": 0.38, "RPBE": -0.34, "ωB97M-V on a cluster": null}, "agreement": "The slab's 3 methods with dispersion agree on the sign, and span 0.20 eV, or 50% of r²SCAN+rVV10's value. RPBE, without dispersion, has the opposite sign to r²SCAN+rVV10.", "zero_point_term_to_add_eV": {"r²SCAN+rVV10": -0.01}}], "notes": ["A separate search over sites and conformers found no product of this equation alone that lies more than 0.05 eV below this path's.", "HSE06-D3(BJ)'s values, and those on a cluster that build on them, are less sure, since the program warned of saddle 1 and saddle 2 (gap may close, unstable filling, dispersion reference change).", "ωB97M-V on a cluster gave no energy for saddle 1, intermediate 1, saddle 2, the path's end and the surface after the step. A closed shell or a doublet on the cluster can't stand for the slab's spin."], "states": {"about": "All of these are r²SCAN+rVV10's, unless a key names another method. An atom's number is its place in the cell, and a bonded neighbour is any atom within about 1.3 times the sum of the covalent radii, which at a saddle can be a mere contact. Energies count from the surface before the step, with any arriving gas far away. An imaginary wavenumber is from DFT's curvature along a direction that the optimiser's model gave, so its size is a lower limit. Stiff vibrations are the harmonic ones above 1300 cm⁻¹, of the atoms around the reacting bonds alone. Bader's charges are left out where their basins were doubtful, and on a slab with covalent bonds between like atoms, where their signs can mislead. Löwdin's are on another scale, and are too positive by the electrons that their orbitals miss, as their mean shows. Atoms' moments are Hirshfeld's. A slab's gap and edges are those of the whole thin slab at its k-points, surface states and underside included, so they aren't the material's own. Those points omit Γ, so they can overstate even the slab's gap, and serve only to compare states. Where a molecule has no bound empty level, its LUMO is a state of its box. The dipole is the whole cell's, and is positive where its positive end is on top.", "in_order": [{"state": "the surface before the step", "is": "a minimum", "lengths_Å": {"Ge49–Ge41": 2.51}, "stiff_vibrations_per_cm": [2102], "bonded_neighbours_Å": {"Ge41": "Ge56 2.46, Ge33 2.48, Ge36 2.49, Ge49 2.51", "Ge49": "Cl80 2.17, Cl83 2.18, Cl81 2.18, Ge41 2.51"}, "loewdin_charges_e": {"Ge41": 0.02, "Ge49": 0.73, "mean of all atoms": 0.03}, "gap_eV": {"r²SCAN+rVV10": 1.47, "HSE06-D3(BJ)": 1.87}, "band_edges_from_the_vacuum_eV": {"r²SCAN+rVV10": {"highest_filled": -5.47, "lowest_empty": -4.01}, "HSE06-D3(BJ)": {"highest_filled": -5.66, "lowest_empty": -3.79}}, "dipole_e_Å": -0.38}, {"state": "the arriving gas", "is": "an atom of Cl", "bonded_neighbours_Å": {"Cl85": "none"}, "loewdin_charges_e": {"Cl85": 0.01, "mean of all atoms": 0.01}, "moments_muB": {"molecule": 1.0, "Cl85": 1.0}}, {"state": "the path's start", "is": "a minimum", "energy_eV": -0.34, "lengths_Å": {"Ge49–Cl85": 3.83, "Ge49–Ge41": 2.52}, "stiff_vibrations_per_cm": [2104], "bonded_neighbours_Å": {"Ge41": "Ge56 2.46, Ge33 2.48, Ge36 2.49, Ge49 2.52", "Ge49": "Cl83 2.17, Cl81 2.17, Cl80 2.20, Ge41 2.52", "Cl85": "none"}, "loewdin_charges_e": {"Ge41": 0.02, "Ge49": 0.72, "Cl85": -0.19, "mean of all atoms": 0.03}, "moments_muB": {"cell": 1.0, "Cl85": 0.76, "Cl80": 0.17}, "gap_eV": {"r²SCAN+rVV10": 0.07, "HSE06-D3(BJ)": 0.5}, "dipole_e_Å": -0.83}, {"state": "saddle 1", "is": "a saddle", "energy_eV": -0.15, "lengths_Å": {"Ge49–Cl85": 3.02, "Ge49–Ge41": 2.52}, "angles_deg": {"Ge41–Ge49–Cl85": 164}, "imaginary_wavenumber_per_cm": 132, "stiff_vibrations_per_cm": [2110], "bonded_neighbours_Å": {"Ge41": "Ge56 2.47, Ge33 2.48, Ge36 2.50, Ge49 2.52", "Ge49": "Cl80 2.17, Cl83 2.17, Cl81 2.17, Ge41 2.52", "Cl85": "none"}, "loewdin_charges_e": {"Ge41": 0.0, "Ge49": 0.78, "Cl85": -0.39, "mean of all atoms": 0.03}, "moments_muB": {"cell": 0.98, "Cl85": 0.46}, "gap_eV": {"r²SCAN+rVV10": 0.0, "HSE06-D3(BJ)": 0.01}, "dipole_e_Å": -1.19}, {"state": "intermediate 1", "is": "a minimum", "energy_eV": -1.44, "lengths_Å": {"Ge49–Cl85": 2.17, "Ge49–Ge41": 2.53}, "stiff_vibrations_per_cm": [2126], "bonded_neighbours_Å": {"Ge41": "Ge56 2.46, Ge36 2.49, Ge33 2.50, Ge49 2.53", "Ge49": "Cl85 2.17, Cl81 2.19, Cl80 2.37, Cl83 2.41, Ge41 2.53", "Cl85": "Ge49 2.17"}, "loewdin_charges_e": {"Ge41": 0.05, "Ge49": 0.76, "Cl85": -0.23, "mean of all atoms": 0.03}, "gap_eV": {"r²SCAN+rVV10": 0.0, "HSE06-D3(BJ)": 0.0}, "dipole_e_Å": -0.83}, {"state": "saddle 2", "is": "a saddle", "energy_eV": -1.12, "lengths_Å": {"Ge49–Cl85": 2.17, "Ge49–Ge41": 2.95}, "angles_deg": {"Ge41–Ge49–Cl85": 153}, "imaginary_wavenumber_per_cm": 57, "stiff_vibrations_per_cm": [2070], "bonded_neighbours_Å": {"Ge41": "Ge56 2.48, Ge33 2.49, Ge36 2.50, Ge49 2.95", "Ge49": "Cl85 2.17, Cl81 2.17, Cl80 2.22, Cl83 2.23, Ge41 2.95", "Cl85": "Ge49 2.17"}, "loewdin_charges_e": {"Ge41": -0.01, "Ge49": 0.86, "Cl85": -0.25, "mean of all atoms": 0.03}, "gap_eV": {"r²SCAN+rVV10": 0.0, "HSE06-D3(BJ)": 0.0}, "dipole_e_Å": -0.64}, {"state": "the path's end", "is": "a minimum", "energy_eV": -1.83, "lengths_Å": {"Ge49–Cl85": 2.12, "Ge49–Ge41": 4.6}, "stiff_vibrations_per_cm": [2058], "bonded_neighbours_Å": {"Ge41": "Ge36 2.45, Ge56 2.47, Ge33 2.48", "Ge49": "Cl85 2.12, Cl80 2.12, Cl83 2.12, Cl81 2.12", "Cl85": "Ge49 2.12"}, "loewdin_charges_e": {"Ge41": 0.0, "Ge49": 1.04, "Cl85": -0.19, "mean of all atoms": 0.03}, "moments_muB": {"cell": 1.0, "Ge41": 0.42}, "gap_eV": {"r²SCAN+rVV10": 0.3, "HSE06-D3(BJ)": 0.62}, "dipole_e_Å": 0.0}, {"state": "the surface after the step", "is": "a minimum", "stiff_vibrations_per_cm": [2050], "bonded_neighbours_Å": {"Ge41": "Ge36 2.45, Ge56 2.47, Ge33 2.48"}, "loewdin_charges_e": {"Ge41": 0.01, "mean of all atoms": 0.03}, "moments_muB": {"cell": 1.0, "Ge41": 0.43}, "gap_eV": {"r²SCAN+rVV10": 0.34, "HSE06-D3(BJ)": 0.65}, "band_edges_from_the_vacuum_eV": {"r²SCAN+rVV10": {"highest_filled": -4.72, "lowest_empty": -4.38}, "HSE06-D3(BJ)": {"highest_filled": -4.87, "lowest_empty": -4.22}}, "dipole_e_Å": -0.03}, {"state": "the leaving gas", "is": "a molecule of GeCl₄", "lengths_Å": {"Ge49–Cl85": 2.11}, "bonded_neighbours_Å": {"Ge49": "Cl85 2.11, Cl80 2.11, Cl81 2.11, Cl83 2.12", "Cl85": "Ge49 2.11"}, "loewdin_charges_e": {"Ge49": 1.06, "Cl85": -0.19, "mean of all atoms": 0.06}, "homo_lumo_gap_eV": {"r²SCAN+rVV10": 5.29, "HSE06-D3(BJ)": 6.33}}]}, "structures": {"about": "Positions in Å of the reacting groups and the atoms that hold them, with the vacuum along +z. The minima and saddles are r²SCAN+rVV10's. The slab is periodic in its plane, so two bonded atoms may be printed a cell apart.", "the path's start": "Ge33 2.75 5.68 12.71; Ge36 5.74 2.92 12.59; Ge41 4.12 4.12 14.06; Ge49 4.50 5.35 16.23; Ge56 3.27 2.16 15.28; Cl80 5.55 4.06 17.66; Cl81 5.25 7.33 16.69; Cl83 2.49 5.45 17.04; Cl85 4.96 5.33 20.03", "saddle 1": "Ge33 2.76 5.65 12.75; Ge36 5.72 2.95 12.65; Ge41 4.17 4.19 14.17; Ge49 4.47 5.33 16.40; Ge56 3.28 2.18 15.28; Cl80 5.64 3.84 17.45; Cl81 5.19 7.38 16.48; Cl83 2.34 5.35 16.85; Cl85 4.36 6.03 19.34", "saddle 2": "Ge33 2.79 5.64 12.78; Ge36 5.68 2.96 12.65; Ge41 4.26 4.26 14.23; Ge49 4.50 5.30 16.98; Ge56 3.35 2.20 15.29; Cl80 6.24 3.91 16.88; Cl81 5.21 7.34 16.77; Cl83 2.30 5.39 16.65; Cl85 4.31 5.12 19.13", "the path's end": "Ge33 2.83 5.63 12.75; Ge36 5.67 2.90 12.54; Ge41 4.36 4.25 14.12; Ge49 4.44 6.05 18.35; Ge56 3.39 2.30 15.29; Cl80 5.60 4.27 18.32; Cl81 5.50 7.60 17.38; Cl83 2.60 5.69 17.37; Cl85 4.07 6.61 20.36"}, "notes_on_the_results": {"doubts": ["One of the potential's lowest adsorbed complexes reacted as DFT relaxed it, by this step or another, so there may be a way with no barrier.", "In intermediate 1 and saddle 2 the total moment doesn't fit the number of electrons, since levels are partly filled over the k-points. That is no true spin state of one reacting site.", "The single point of the path's end has a force of 0.26 eV/Å, where the run that made its structure had 0.02.", "The program warned of the electronic state or energy of the path's end (changed spin).", "The single point of the surface after the step has a force of 0.27 eV/Å, where the run that made its structure had 0.02.", "The program warned of the electronic state or energy of the surface after the step (changed spin)."]}, "run_times": ["r²SCAN+rVV10 relaxation, with the learned potential PET-MAD choosing the steps, 13 runs (80 to 85 atoms): 62 to 2,562 s each on 16 vCPUs (AMD EPYC, Intel Xeon, Intel Xeon 6975P-C).", "r²SCAN+rVV10 single point, with a search for lower electronic states, 21 runs (80 to 85 atoms): 122 to 1,239 s each on 16 vCPUs (AMD EPYC, AMD EPYC 9755, Intel Xeon, Intel Xeon 6975P-C, Intel Xeon Platinum 8259CL, Intel Xeon Platinum 8488C).", "search for the lowest product with the learned potential PET-MAD and D3(BJ), 3 runs (82 to 85 atoms): 62 to 196 s each on 16 vCPUs (AMD EPYC, Intel Xeon).", "r²SCAN+rVV10 relaxation of a molecule in the DFT code, with the learned potential PET-MAD choosing the steps, 5 runs (1 to 5 atoms): 11 to 75 s each on 8 vCPUs (AMD EPYC, AMD EPYC 9755, Intel Xeon).", "r²SCAN+rVV10 single point of a molecule in the DFT code, with a search for lower electronic states, 5 runs (1 to 5 atoms): 14 to 127 s each on 8 vCPUs (AMD EPYC, AMD EPYC 9755, Intel Xeon).", "relaxations with the learned potential PET-MAD and D3(BJ) (84 atoms): 230 s on 8 vCPUs (AMD EPYC).", "search for the step's paths with the learned potential PET-MAD and D3(BJ), 2 runs (85 atoms): 2,793 to 2,953 s each on 16 vCPUs (AMD EPYC, Intel Xeon).", "starts for a second search with the learned potential PET-MAD and D3(BJ), 2 runs (85 atoms): 102 to 127 s each on 8 vCPUs (AMD EPYC, Intel Xeon).", "searches for saddles and their ends with a learned potential, and not DFT, 2 runs (85 atoms): 33 to 255 s each on one shared H100.", "single points on a second search's paths with the learned potential PET-MAD and D3(BJ), 2 runs (85 atoms): 61 to 64 s each on 4 vCPUs (AMD EPYC, Intel Xeon).", "r²SCAN+rVV10 search for saddles and their ends in the DFT code, with the learned potential PET-MAD choosing the steps, 3 runs (85 atoms): 4,812 to 29,373 s each on 16 vCPUs (AMD EPYC, Intel Xeon Platinum 8259CL).", "first guesses at the step's saddles with the learned potential PET-MAD and D3(BJ) (85 atoms): 110 s on 16 vCPUs (Intel Xeon).", "relaxations with a learned potential, and not DFT (80 atoms): 7 s on one shared H100.", "checks of the proposed structures with the learned potential PET-MAD and D3(BJ) (85 atoms): 38 s on 8 vCPUs (AMD EPYC).", "rev-vdW-DF2 single point of a molecule in the DFT code, with a search for lower electronic states, 2 runs (1 to 5 atoms): 12 to 102 s each on 8 vCPUs (AMD EPYC).", "RPBE single point of a molecule in the DFT code, with a search for lower electronic states, 2 runs (1 to 5 atoms): 7 to 35 s each on 8 vCPUs (AMD EPYC).", "HSE06-D3(BJ) single point of a molecule in the DFT code, with a search for lower electronic states, 2 runs (1 to 5 atoms): 16 to 33 s each on 8 vCPUs (AMD EPYC).", "rev-vdW-DF2 single point, with a search for lower electronic states, 2 runs (80 to 84 atoms): 72 to 94 s each on 16 vCPUs (AMD EPYC).", "RPBE single point, with a search for lower electronic states, 2 runs (80 to 84 atoms): 143 to 150 s each on 16 vCPUs (AMD EPYC, Intel Xeon 6975P-C).", "HSE06-D3(BJ) single point, with a search for lower electronic states, 2 runs (80 to 84 atoms): 24 to 38 s each on one H100.", "r²SCAN+rVV10 force constants by finite differences in the DFT code, 12 runs (80 to 85 atoms): 982 to 4,468 s each on 16 vCPUs (AMD EPYC 9755).", "r²SCAN+rVV10 force constants by finite differences in the DFT code, 2 runs (1 to 5 atoms): 77 to 80 s each on 8 vCPUs (AMD EPYC).", "rev-vdW-DF2 single points on 3 structures in the DFT code, with a search for lower electronic states (85 atoms): 585 s on 16 vCPUs (Intel Xeon 6975P-C).", "RPBE single points on 3 structures in the DFT code, with a search for lower electronic states (85 atoms): 591 s on 16 vCPUs (AMD EPYC 9755).", "HSE06-D3(BJ) single points on 3 structures in the DFT code, with a search for lower electronic states (85 atoms): 63 s on one H100.", "search for open lines to the bond with the learned potential PET-MAD and D3(BJ) (85 atoms): 556 s on 16 vCPUs (AMD EPYC).", "r²SCAN+rVV10 search for a direct attack in the DFT code, with the learned potential PET-MAD choosing the steps, 5 runs (85 atoms): 3,527 to 15,225 s each on 16 vCPUs (AMD EPYC 9755, Intel Xeon 6975P-C).", "rev-vdW-DF2 single points on 6 structures in the DFT code, with a search for lower electronic states (85 atoms): 1,556 s on 16 vCPUs (Intel Xeon 6975P-C).", "RPBE single points on 6 structures in the DFT code, with a search for lower electronic states (85 atoms): 1,619 s on 16 vCPUs (Intel Xeon Platinum 8488C).", "HSE06-D3(BJ) single points on 6 structures in the DFT code, with a search for lower electronic states (85 atoms): 230 s on one H100.", "single points of a molecule or a capped cluster in HSE06-D3(BJ), ωB97M-V, r²SCAN+rVV10, in a triple-zeta basis, in the DFT code, 4 runs (1 to 18 atoms): 4 to 160 s each on 8 vCPUs (AMD EPYC, AMD EPYC 9755)."]}